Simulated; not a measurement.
{"step": "AlO* → Al* + O*", "face": "RuAl(110)", "about": "Part of a network of reactions for the thermal atomic layer deposition of RuAl on itself. The slab was cut from the crystal at rev-vdW-DF2's lattice (a = 2.993 Å), and is 6.3 Å thick, with its lowest 50% of atoms held and Al and Ru outermost. In rev-vdW-DF2 its surface energy is 42% above that of the lowest face that was tried, (100), at chemical potentials midway between those of the film's equilibria with its two neighbouring solids. In rev-vdW-DF2's tests of this slab with Cl, CO and an adatom, a finer k-mesh than the energies' moved an energy of adsorption by up to 0.007 eV (0.4%), a wider cell (where the site was the same) by 0.01 eV (0.6%), and more held layers by 0.05 eV (2.7%), where the percentages are of those energies' mean size. The clean slab has no moment in rev-vdW-DF2, but r²SCAN+rVV10 has a magnetic state that is 1 meV an atom lower, which isn't used.", "method": "Plane-wave PAW DFT in our DFT code. rev-vdW-DF2 made the structures and vibrations, from starts that learned potentials proposed, and r²SCAN+rVV10, optB88-vdW and RPBE are single points on those structures. optB88-vdW is close kin to rev-vdW-DF2, so their agreement shows little, and RPBE has no dispersion, so it binds large fragments too weakly. A star marks what is adsorbed. Each fragment is alone in its cell on a clean face, where a film that grows is crowded and rough. Energies are electronic, with no zero-point energy unless they say so. The slab is Al32Ru32, with its lowest 32 atoms held, in a cell of 1.01 nm² by 22.5 Å, with a dipole correction. Its k-mesh is 2×2 shifted for structures and 3×3 for energies, which are extrapolated from a Gaussian smearing of 0.2 eV. Each energy had a search for lower electronic states. rev-vdW-DF2's also tested for a magnet, and the other methods have spin only where it found one. Wavenumbers are with the slab held still, so by the reduced mass the stretch of a bond to one of its atoms is too low, by up to about half where that atom is much the lighter. Reactants and products are each at their lowest found, and apart, from runs that aren't among those timed here. Atoms count as bonded within 1.22 times the sum of their covalent radii plus 0.1 Å, and hollows of different stacking aren't told apart.", "search": "The learned potential PET-MAD began 18 scans and 40 guesses with the bonds half made, and refined the lowest, which it also tried at 24 other places. Another learned potential climbed from 32 copies of the lowest tops. DFT tried 1 of the lowest paths, and a lower one may exist. Moves between sites and conformers are taken to be faster than the step. One calculator jumped between all these structures, which is the likely cause of any warning on its trajectory's energy.", "known_errors": ["Against 15 barriers of small molecules on Ru, Rh, Ir and NiAl, derived from measurements (three are those of functionals that match molecular beams, one of them RPBE), the mean absolute error was 0.41 eV (46% of the mean size) in rev-vdW-DF2, 0.50 (55%) in r²SCAN+rVV10, 0.35 (39%) in optB88-vdW and 0.16 (18%) in RPBE. On average rev-vdW-DF2 put the 7 from the gas 0.56 eV (77%) too low, the 5 splittings on the surface 0.29 eV (31%) too low and the 3 recombinations 0.28 eV (22%) too high. In rev-vdW-DF2, 29 differences between them of over 0.2 eV (0.87 on average) were 58% off, and 86% had the right sign. So rev-vdW-DF2 missed our pass mark (0.2 eV and 25%, with differences under 50% off and 85% right in sign). RPBE met it. Trends between faces are barely tested. No measured case had a halogen, a precursor or a large ligand, or was on Mo or a silicide.", "In all 26 whole reactions that were checked against tabulated enthalpies (of metal halides, carbonyls and RuO₄), all four methods put the way from the gaseous precursor to the film too far uphill, by a mean 1.6 to 1.9 eV a molecule (47% to 57% of the mean size). Their spread doesn't show this error, and how it's shared among the steps is unknown.", "A random 162 steps were searched again on PET-MAD alone, about three times as hard and from another seed. In rev-vdW-DF2 its top was over 0.1 eV lower (about 14% of a typical barrier) in 24, and that much higher in 11. Only 10 of the lower ones were converged saddles that lead to the products, and those were at most 0.5 eV lower.", "As a test of the program alone, VASP made r²SCAN+rVV10 single points on the same structures for 1099 steps of smaller fragments without spin. Its barriers differed from our DFT code's by a mean 0.004 eV (0.6% of their mean size), and by at most 0.03."], "outcome": "The top is a saddle that was converged on DFT's forces, with a negative curvature along its mode. DFT relaxations from its two sides gave the structures before and after it. Those could stop at 0.05 eV/Å, so either may be a shelf and no true minimum.", "top_above_the_reactants_eV": {"rev-vdW-DF2": 0.24, "r²SCAN+rVV10": 0.21, "optB88-vdW": 0.24, "RPBE": 0.23, "range": "0.03 eV, 13% of their mean size (0.03 eV without RPBE)"}, "reaction_energy_eV": {"rev-vdW-DF2": -0.08, "r²SCAN+rVV10": -0.25, "optB88-vdW": -0.03, "RPBE": -0.06, "range": "0.22 eV, 210% of their mean size (0.22 eV without RPBE)", "signs": "too near zero to tell"}, "rates": {"about": "By transition-state theory, at kT/h over the highest in free energy of the top and the two sides, with no tunnelling, diffusion or count of equivalent paths. Where two fragments meet, a constant is per site, and is to be multiplied by both coverages. The adsorbate's atoms vibrate harmonically on a rigid slab, with imaginary modes and those under 50 cm⁻¹ raised to that, which understates the entropy of what is loosely bound.", "°C": [200, 300, 400], "forward": {"rev-vdW-DF2_zero_point_change_to_the_top_eV": -0.02, "rev-vdW-DF2_prefactor_over_the_top_at_300_°C_per_s": "5.8e+12", "log10_rate_constant_per_s": {"rev-vdW-DF2": [10.4, 10.8, 11.1], "r²SCAN+rVV10": [10.7, 11.0, 11.3], "optB88-vdW": [10.4, 10.8, 11.1], "RPBE": [10.5, 10.9, 11.2], "range": [0.3, 0.2, 0.2], "range_without_RPBE": [0.3, 0.2, 0.2]}}, "backward": {"rev-vdW-DF2_zero_point_change_to_the_top_eV": -0.03, "rev-vdW-DF2_prefactor_over_the_top_at_300_°C_per_s": "8.9e+12", "log10_rate_constant_per_s": {"rev-vdW-DF2": [9.9, 10.5, 10.9], "r²SCAN+rVV10": [8.3, 9.2, 9.8], "optB88-vdW": [10.3, 10.8, 11.2], "RPBE": [10.1, 10.6, 11.0], "range": [2.0, 1.6, 1.4], "range_without_RPBE": [2.0, 1.6, 1.4]}}}, "in_rev-vdW-DF2": {"apart": {"AlO*": "Al to 2 Al and 2 Ru; O to 2 Al and 1 Ru", "Al*": "Al to 2 Al and 2 Ru", "O*": "O to 1 Al and 2 Ru"}, "along_the_path": {"before": {"eV_against_the_top_on_the_structures_mesh": -0.23, "parting_Al1–O2_Å": 1.89, "bonded": "Al to 2 Al and 2 Ru; O to 2 Al and 1 Ru"}, "top": {"eV_against_the_top_on_the_structures_mesh": 0.0, "parting_Al1–O2_Å": 2.56, "bonded": "Al to 2 Al and 2 Ru; O to 2 Al"}, "after": {"eV_against_the_top_on_the_structures_mesh": -0.02, "parting_Al1–O2_Å": 2.95, "bonded": "Al to 2 Al and 2 Ru; O to 2 Al and 1 Ru"}}, "at_the_top": {"bonds_to_the_slab_Å": {"Al1–Ru(s)": [2.42, 2.46], "Al1–Al(s)": [2.83, 2.9], "O2–Al(s)": [1.86, 1.86]}, "bader_charge_e": -0.47, "bader_charges_e": {"Al1": 1.01, "O2": -1.48}, "work_function_eV": {"clean": 4.91, "with_it": 4.76}, "d_band_centre_of_the_bonded_atoms_when_clean_eV": -0.83, "largest_move_of_a_slab_atom_Å": 0.13, "wavenumbers_cm-1": "61i 146 191 279 389 439", "structure_Å": "Al1 0.00 0.00 1.89; O2 0.83 -2.31 1.13; Al(s) -1.76 1.28 -0.04; Al(s) 1.75 -1.16 0.00; Ru(s) 0.87 1.29 0.03; Ru(s) -0.95 -1.20 -0.05; Al(s) -0.02 -3.63 0.13"}}, "run_times": ["a search for a fragment's poses with the learned potential PET-MAD (66 atoms): 81 s on 16 vCPUs (AMD EPYC).", "a search for a step's saddles with the learned potential PET-MAD (66 atoms): 372 s on 16 vCPUs (AMD EPYC).", "rev-vdW-DF2 search for a saddle and its ends in our DFT code, with the learned potential PET-MAD choosing the steps (66 atoms): 129 s on 16 vCPUs (AMD EPYC).", "rev-vdW-DF2 relaxation of a slab in our DFT code (64 atoms): 22 s on 16 vCPUs (AMD EPYC).", "rev-vdW-DF2 single point on a slab in our DFT code, with a search for lower electronic states, 3 runs (64 to 66 atoms): 40 to 566 s each on 16 vCPUs (AMD EPYC, Intel Xeon).", "r²SCAN+rVV10 single point on a slab in our DFT code, with a search for lower electronic states, 2 runs (64 to 66 atoms): 60 to 150 s each on 16 vCPUs (AMD EPYC, Intel Xeon).", "optB88-vdW single point on a slab in our DFT code, with a search for lower electronic states, 2 runs (64 to 66 atoms): 61 to 77 s each on 16 vCPUs (AMD EPYC, Intel Xeon).", "RPBE single point on a slab in our DFT code, with a search for lower electronic states, 2 runs (64 to 66 atoms): 22 to 30 s each on 16 vCPUs (AMD EPYC, Intel Xeon).", "searches for saddles and their ends with a learned potential, and not DFT (66 atoms): 12 s on one shared H100.", "rev-vdW-DF2 force constants of an adsorbate by finite differences in our DFT code (66 atoms): 172 s on 16 vCPUs (Intel Xeon)."]}